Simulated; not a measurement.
{"formula": "Ti3Ni3PdAs4", "space_group": "Pm", "property": "Bader charges", "method": {"name": "r²SCAN, with Bader's analysis of the density", "program": "our DFT code", "known_error": "In our tests on over 100 crystals, our DFT code's and VASP's mean charges of an element differed by 0.01 e in the median, and by about 0.3 e at most, in perchlorates, where our DFT code's match a calculation with all the electrons."}, "notes": ["Sites are numbered by element in the order of the structure's list, and are given only where an element's atoms differ by 0.05 e or more.", "A Bader charge is not an oxidation state: in a salt it's usually smaller, and in an alloy it also counts how the atoms share the space.", "Our own script averages the atoms' charges, and gives any maximum of the density on a bond between two like atoms of a non-metal or metalloid to those atoms.", "Electrons between the atoms, as in an electride, count as an atom's unless the density has a maximum there."], "structure": {"cell": {"a": 6.24, "b": 3.721, "c": 7.105, "beta": 90.56}, "sites": [["Ti", "1a", 0, 0, 0], ["Ti", "1a", 0.4947, 0, 0.8619], ["Ti", "1b", 0.5643, 0.5, 0.4846], ["Ni", "1a", 0.4159, 0, 0.2295], ["Ni", "1a", 0.8832, 0, 0.6182], ["Ni", "1b", 0.6634, 0.5, 0.1176], ["Pd", "1b", 0.1762, 0.5, 0.735], ["As", "1a", 0.2763, 0, 0.53], ["As", "1a", 0.798, 0, 0.3002], ["As", "1b", 0.2774, 0.5, 0.079], ["As", "1b", 0.7768, 0.5, 0.8029]], "relaxed_in": "r²SCAN", "starting_structure": "a calculated one from the Open Quantum Materials Database"}, "values": {"mean_charges_e": {"Ti": 1.45, "Ni": -0.16, "Pd": -0.56, "As": -0.83}, "charges_of_unlike_sites_e": {"Ni1": -0.19, "Ni2": -0.07, "Ni3": -0.22, "As1": -0.7, "As2": -0.72, "As3": -0.8, "As4": -1.11}, "mean_basin_volumes_Å3": {"Ti": 10.2, "Ni": 12.5, "Pd": 17.3, "As": 19.9}}, "ground_state": {"method": "r²SCAN", "program": "our DFT code", "energy_above_hull_meV_per_atom": 12, "magnetic_order": "none"}, "run_times": {"this_property": ["Our DFT code, r²SCAN single point with Bader charges (11 atoms, 540 k-points): 46 s on 16 vCPUs (Intel Xeon)."]}}